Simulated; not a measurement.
{"series": "abstraction by a radical, as the reaction changes (crystal: Si; face: (001)-2×1; cover of the other sites: Cl; at a surface Ge atom next to Si)", "what_changes": "the reaction", "about": "These values are gathered from the members' own records, and the series may have further members that aren't given here. A pair of members is compared in the methods that have both. The methods disagree on it if two put it in opposite orders, each by more than any stated margin, and it's otherwise too close to tell if one is within that margin. Signs are counted likewise. A percentage is null where the mean size is within the margin. Agreement between methods doesn't show that they're right.", "quantities": [{"quantity": "the largest rise on the whole way from the reactants to the products, any desorption included, in eV", "methods_and_checks": ["Plane-wave PAW DFT on slabs in the DFT code, with no zero-point terms. A learned potential proposed the structures, r²SCAN+rVV10 converged them, and any other method is a single point on those. This sort of step missed our check against measurements. Against 3 measured activation energies for an H atom to take hydrogen from silicon or diamond, with zero-point terms added and the lowest of our mechanisms for each, r²SCAN+rVV10 was off by 0.15 eV on average (131% of their mean size), and too low in each. Most of that error is diamond's, as silicon has almost no barrier. RPBE has no dispersion term, so can put a state that dispersion binds, as it does a large adsorbed molecule, far too high. The methods' agreement is therefore also counted without it. A value “on a cluster” is a hybrid's on the slab, corrected to the named method on a cluster that is cut from it, and so isn't independent of that hybrid's."], "members": [{"member": "H(g) + Cl* → HCl(g)", "r²SCAN+rVV10": 0.13, "CCSD(T) on a cluster": 0.24, "HSE06-D3(BJ)": 0.16, "rev-vdW-DF2": 0.13, "RPBE": 0.13, "ωB97M-V on a cluster": 0.26}, {"member": "SiH₃(g) + Cl* → SiH₃Cl(g)", "note": "No saddle was found.", "r²SCAN+rVV10": 0.25, "CCSD(T) on a cluster": 0.3, "HSE06-D3(BJ)": 0.34, "rev-vdW-DF2": 0.27, "RPBE": 0.0, "ωB97M-V on a cluster": 0.31}], "agreement": {"margin": 0.03, "all methods but CCSD(T) on a cluster and RPBE and ωB97M-V on a cluster": {"on_each_member's_sign": {"agree": 2, "disagree": 0}, "on_each_pair's_order": {"agree": 1, "disagree": 0}}, "all methods": {"on_each_member's_sign": {"agree": 1, "disagree": 0, "too_close_to_tell": 1}, "on_each_pair's_order": {"agree": 0, "disagree": 1}}, "HSE06-D3(BJ) against r²SCAN+rVV10": {"on_each_member's_sign": {"agree": 2, "disagree": 0}, "on_each_pair's_order": {"agree": 1, "disagree": 0}, "mean_difference": 0.06, "mean_absolute_difference_as_percent_of_the_mean_size": 31.6, "mean_absolute_difference_in_changes_between_members_as_percent_of_their_mean_size": 50.0}, "rev-vdW-DF2 against r²SCAN+rVV10": {"on_each_member's_sign": {"agree": 2, "disagree": 0}, "on_each_pair's_order": {"agree": 1, "disagree": 0}, "mean_difference": 0.01, "mean_absolute_difference_as_percent_of_the_mean_size": 5.3, "mean_absolute_difference_in_changes_between_members_as_percent_of_their_mean_size": 16.7}, "CCSD(T) on a cluster against r²SCAN+rVV10": {"on_each_member's_sign": {"agree": 2, "disagree": 0}, "on_each_pair's_order": {"agree": 1, "disagree": 0}, "mean_difference": 0.08, "mean_absolute_difference_as_percent_of_the_mean_size": 42.1, "mean_absolute_difference_in_changes_between_members_as_percent_of_their_mean_size": 50.0}, "RPBE against r²SCAN+rVV10": {"on_each_member's_sign": {"agree": 1, "disagree": 0, "too_close_to_tell": 1}, "on_each_pair's_order": {"agree": 0, "disagree": 1}, "mean_difference": -0.125, "mean_absolute_difference_as_percent_of_the_mean_size": 65.8, "mean_absolute_difference_in_changes_between_members_as_percent_of_their_mean_size": 208.3}, "ωB97M-V on a cluster against r²SCAN+rVV10": {"on_each_member's_sign": {"agree": 2, "disagree": 0}, "on_each_pair's_order": {"agree": 1, "disagree": 0}, "mean_difference": 0.095, "mean_absolute_difference_as_percent_of_the_mean_size": 50.0, "mean_absolute_difference_in_changes_between_members_as_percent_of_their_mean_size": 58.3}}}, {"quantity": "the reaction energy, in eV", "methods_and_checks": ["Plane-wave PAW DFT on slabs in the DFT code, with no zero-point terms. A learned potential proposed the structures, r²SCAN+rVV10 converged them, and any other method is a single point on those. This sort of step missed our check against measurements. Against 3 measured activation energies for an H atom to take hydrogen from silicon or diamond, with zero-point terms added and the lowest of our mechanisms for each, r²SCAN+rVV10 was off by 0.15 eV on average (131% of their mean size), and too low in each. Most of that error is diamond's, as silicon has almost no barrier. RPBE has no dispersion term, so can put a state that dispersion binds, as it does a large adsorbed molecule, far too high. The methods' agreement is therefore also counted without it. A value “on a cluster” is a hybrid's on the slab, corrected to the named method on a cluster that is cut from it, and so isn't independent of that hybrid's."], "members": [{"member": "H(g) + Cl* → HCl(g)", "r²SCAN+rVV10": -0.89, "CCSD(T) on a cluster": -0.91, "HSE06-D3(BJ)": -0.83, "rev-vdW-DF2": -1.03, "RPBE": -1.25, "ωB97M-V on a cluster": -0.9}, {"member": "SiH₃(g) + Cl* → SiH₃Cl(g)", "r²SCAN+rVV10": -1.01, "CCSD(T) on a cluster": -1.07, "HSE06-D3(BJ)": -1.0, "rev-vdW-DF2": -1.03, "RPBE": -1.23, "ωB97M-V on a cluster": -1.14}], "agreement": {"margin": 0.03, "all methods but CCSD(T) on a cluster and RPBE and ωB97M-V on a cluster": {"on_each_member's_sign": {"agree": 2, "disagree": 0}, "on_each_pair's_order": {"agree": 0, "disagree": 0, "too_close_to_tell": 1}}, "all methods": {"on_each_member's_sign": {"agree": 2, "disagree": 0}, "on_each_pair's_order": {"agree": 0, "disagree": 0, "too_close_to_tell": 1}}, "HSE06-D3(BJ) against r²SCAN+rVV10": {"on_each_member's_sign": {"agree": 2, "disagree": 0}, "on_each_pair's_order": {"agree": 1, "disagree": 0}, "mean_difference": 0.035, "mean_absolute_difference_as_percent_of_the_mean_size": 3.7, "mean_absolute_difference_in_changes_between_members_as_percent_of_their_mean_size": 41.7}, "rev-vdW-DF2 against r²SCAN+rVV10": {"on_each_member's_sign": {"agree": 2, "disagree": 0}, "on_each_pair's_order": {"agree": 0, "disagree": 0, "too_close_to_tell": 1}, "mean_difference": -0.08, "mean_absolute_difference_as_percent_of_the_mean_size": 8.4, "mean_absolute_difference_in_changes_between_members_as_percent_of_their_mean_size": 100.0}, "CCSD(T) on a cluster against r²SCAN+rVV10": {"on_each_member's_sign": {"agree": 2, "disagree": 0}, "on_each_pair's_order": {"agree": 1, "disagree": 0}, "mean_difference": -0.04, "mean_absolute_difference_as_percent_of_the_mean_size": 4.2, "mean_absolute_difference_in_changes_between_members_as_percent_of_their_mean_size": 33.3}, "RPBE against r²SCAN+rVV10": {"on_each_member's_sign": {"agree": 2, "disagree": 0}, "on_each_pair's_order": {"agree": 0, "disagree": 0, "too_close_to_tell": 1}, "mean_difference": -0.29, "mean_absolute_difference_as_percent_of_the_mean_size": 30.5, "mean_absolute_difference_in_changes_between_members_as_percent_of_their_mean_size": 116.7}, "ωB97M-V on a cluster against r²SCAN+rVV10": {"on_each_member's_sign": {"agree": 2, "disagree": 0}, "on_each_pair's_order": {"agree": 1, "disagree": 0}, "mean_difference": -0.07, "mean_absolute_difference_as_percent_of_the_mean_size": 7.4, "mean_absolute_difference_in_changes_between_members_as_percent_of_their_mean_size": 100.0}}}]}